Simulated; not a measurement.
{"material": "amorphous Ge₃₅Se₆₅", "family": "selector and phase-change alloys", "design": {"base": "Se", "second": "Ge", "second_percent": 35, "third": null, "third_percent": 0, "fourth": null, "fourth_percent": 0}, "nominal_atomic_percent": {"Ge": 35.0, "Se": 65.0}, "method": "One cell of this glass, which learned potentials quenched from the melt and DFT then relaxed. One cell's values scatter about the glass's. The melts were cooled under a load, which was chosen to bring six trial glasses near their measured densities. So fast a quench leaves more disorder than a real glass has, and the composition may really crystallise or unmix. VASP then calculated the cells in r²SCAN+rVV10 at one k-point, without spin. A cell counts as relaxed if no force is over 0.15 eV/Å. A learned potential proposes how the ions follow a strain or a field, and directions in which it slides are pinned. That can leave one cell's modulus a fifth too high. The moduli are Voigt's averages, an upper bound. Neighbours are counted within 0.4 Å of the sum of their covalent radii but not across four-membered rings, and their means are over the atoms. The mean bond length averages each kind of bond's median. The formation energy is from the elements' crystals and molecules, whose runs had their own cutoff and k-meshes, with no correction. The electrons' responses are plain r²SCAN's. The spectrum is of independent electrons on a finer mesh, with the empty bands raised by HSE06's shift. Tauc's line is fitted where α is 100,000 to 400,000 per cm. The index is at 1550 nm, from that spectrum alone. The index leaves out the defects' absorption, below the Tauc gap or under 0.25 eV in r²SCAN. A nearly gapless cell's index can be a fifth from the others'.", "check_against_measurements": {"summary": "Against measurements on chalcogenide films and glasses, this method's mean error, and its root-mean-square error in a change, were: density 3% low and 4% (32 cases, and 1 with no value); Young's modulus 14% low and 20% (32 cases); index 7% high and 11% (18 cases); dielectric constant κ 4% high and 24% (8 cases, and 2 with no value); Tauc gap 22% low and 29% (27 cases). Over amorphous materials of all sorts, they were 1% high and 2% for 50 bond lengths, and 1% high and 13% for 53 coordination numbers. Between like materials the Tauc gap did no better than predicting no change. There were too few cases to judge dielectric constant κ. No formation energy or thermal conductivity was compared.", "properties": {"density": {"bar": "met", "least_change_taken_as_resolved": "10%"}, "Young's modulus": {"bar": "missed, with an error in a change of 20%, against a bar of 13% and 44% for predicting no change", "least_change_taken_as_resolved": "22%"}, "refractive index": {"bar": "missed, with an error in a change of 11%, against a bar of 3.5% and 22% for predicting no change", "least_change_taken_as_resolved": "13%"}, "mean bond length": {"bar": "missed, with an error in a change of 2.7% among films, against a bar of 2% and 22% for predicting no change", "least_change_taken_as_resolved": "4%"}, "mean coordination number": {"bar": "missed, with an error in a change of 13% (15% among films), against a bar of 10% and 69% for predicting no change", "least_change_taken_as_resolved": "17%"}}, "failed": {"Tauc gap, between like materials": "an error in a change of 29%, against a bar of 9% and 24% for predicting no change"}}, "atoms_in_the_cell": {"Ge": 35, "Se": 65}, "density_g_per_cm3": 4.218, "youngs_modulus_gpa": 14.802, "mean_coordination": 2.7, "mean_bond_length_angstrom": 2.385, "formation_energy_ev_per_atom": -0.205, "static_dielectric_constant": 8.361, "refractive_index": 2.53, "tauc_gap_ev": 1.461, "bulk_modulus_gpa": 10.243, "shear_modulus_gpa": 5.878, "electronic_dielectric_constant": 6.095, "hse06_gap_between_levels_at_gamma_ev": 1.29, "failures": [], "structure_from_the_learned_potential": {"cubic_cell_side_angstrom": 14.347, "positions_angstrom": {"Ge": [[3.39, 3.375, 13.827], [10.943, 7.661, 4.565], [2.693, 5.794, 5.164], [10.143, 12.805, 7.424], [9.173, 4.041, 11.868], [0.112, 1.94, 14.07], [6.444, 12.13, 13.063], [4.529, 11.337, 7.125], [7.696, 9.862, 11.563], [4.826, 0.837, 13.06], [8.46, 0.75, 12.88], [5.506, 10.041, 3.977], [2.271, 2.695, 7.143], [11.178, 2.292, 4.883], [1.447, 10.33, 8.997], [12.202, 10.355, 3.216], [11.994, 1.843, 12.228], [10.299, 1.857, 9.087], [8.193, 3.197, 3.733], [4.074, 0.326, 7.411], [9.882, 0.323, 3.822], [10.992, 7.57, 2.082], [0.101, 12.629, 0.763], [3.513, 7.193, 7.794], [0.778, 7.976, 11.548], [3.2, 6.246, 11.617], [7.805, 6.652, 3.334], [13.178, 2.311, 7.285], [8.992, 6.939, 10.069], [2.511, 11.434, 5.657], [7.455, 0.344, 6.204], [2.978, 11.452, 2.533], [10.628, 9.934, 9.788], [13.674, 11.116, 11.721], [14.051, 7.04, 3.344]], "Se": [[11.046, 7.687, 9.128], [7.21, 12.048, 10.836], [12.817, 6.354, 5.287], [7.994, 1.152, 2.579], [0.563, 11.14, 6.931], [12.831, 12.632, 13.393], [12.957, 12.679, 2.953], [12.406, 11.497, 9.73], [6.457, 4.711, 3.154], [3.793, 9.546, 8.687], [1.254, 0.302, 1.073], [8.546, 5.132, 8.632], [0.893, 5.636, 11.716], [10.973, 9.801, 1.28], [9.184, 6.328, 12.362], [0.467, 3.718, 8.269], [14.339, 9.404, 3.427], [9.037, 10.725, 8.238], [8.742, 12.96, 5.075], [4.251, 5.734, 9.517], [13.494, 1.75, 4.95], [4.644, 12.905, 8.886], [3.094, 1.983, 11.925], [8.819, 2.872, 13.906], [5.313, 11.834, 2.384], [11.104, 3.488, 6.998], [6.457, 10.359, 6.136], [14.284, 1.471, 11.739], [1.382, 6.9, 6.813], [1.746, 0.376, 6.945], [6.619, 8.558, 2.537], [1.975, 6.403, 2.967], [9.987, 9.766, 12.081], [12.505, 0.594, 8.723], [10.449, 3.92, 3.314], [10.978, 9.98, 5.202], [4.332, 2.473, 8.343], [4.841, 6.631, 5.897], [1.702, 10.862, 0.605], [4.239, 12.926, 13.376], [4.938, 2.062, 0.732], [8.893, 6.836, 5.439], [9.106, 6.389, 1.354], [3.013, 8.574, 12.042], [13.527, 9.057, 12.898], [7.893, 2.676, 6.042], [7.576, 3.571, 10.145], [3.079, 9.528, 4.154], [2.588, 3.446, 4.926], [0.179, 8.393, 9.291], [8.021, 13.341, 0.064], [10.935, 13.477, 2.005], [11.402, 3.761, 10.947], [10.384, 0.138, 11.567], [12.914, 6.37, 1.378], [1.978, 13.055, 3.987], [4.602, 5.33, 13.29], [5.252, 14.227, 5.401], [7.039, 8.272, 9.955], [6.5, 9.837, 13.618], [1.486, 11.774, 10.896], [8.241, 14.251, 8.37], [12.168, 2.312, 0.197], [1.33, 3.793, 0.572], [6.576, 1.009, 11.451]]}}, "structure_relaxed_by_dft": {"cubic_cell_side_angstrom": 14.457, "positions_angstrom": {"Ge": [[3.055, 3.268, 13.742], [11.148, 7.493, 4.76], [2.646, 5.819, 5.065], [10.019, 13.368, 8.011], [9.105, 4.065, 12.04], [14.405, 1.517, 14.072], [6.362, 12.273, 13.211], [4.547, 11.212, 7.03], [7.694, 10.045, 11.661], [4.676, 0.802, 13.082], [8.366, 0.74, 12.967], [5.55, 9.924, 3.955], [2.655, 2.64, 7.063], [11.254, 2.43, 5.479], [1.439, 10.374, 8.926], [12.305, 10.499, 3.989], [11.804, 1.703, 12.328], [10.62, 2.669, 8.088], [8.458, 3.161, 3.725], [4.275, 0.132, 7.156], [10.377, 0.51, 4.063], [11.13, 7.9, 2.303], [14.345, 12.322, 1.015], [3.45, 7.165, 7.751], [0.646, 7.978, 11.381], [3.067, 6.193, 11.505], [7.973, 6.592, 3.335], [13.65, 2.939, 7.494], [8.915, 7.029, 10.228], [2.614, 11.449, 5.51], [7.568, 0.398, 6.192], [3.023, 11.301, 2.325], [10.593, 10.147, 9.883], [13.725, 11.202, 11.692], [14.202, 7.223, 3.295]], "Se": [[10.917, 7.859, 9.238], [7.14, 12.239, 10.973], [13.088, 6.125, 5.12], [8.462, 1.052, 2.664], [0.697, 11.349, 6.885], [12.909, 12.506, 13.407], [12.804, 12.739, 4.576], [12.484, 11.567, 9.675], [6.748, 4.619, 2.903], [3.762, 9.515, 8.667], [1.301, 14.373, 0.65], [8.519, 5.161, 8.824], [0.745, 5.63, 11.534], [10.968, 10.263, 2.031], [9.06, 6.397, 12.517], [1.212, 3.638, 8.572], [0.004, 9.58, 3.567], [9.014, 11.09, 8.422], [9.212, 13.26, 5.427], [4.27, 5.733, 9.464], [13.674, 2.382, 5.154], [4.659, 12.833, 8.715], [2.942, 1.841, 11.841], [8.702, 2.84, 14.046], [5.385, 11.644, 2.296], [12.135, 4.697, 7.889], [6.537, 10.334, 6.079], [14.048, 1.326, 11.694], [1.316, 6.89, 6.752], [1.975, 0.383, 6.664], [6.669, 8.433, 2.548], [1.939, 6.39, 2.847], [9.99, 10.009, 12.186], [12.605, 1.123, 8.55], [10.669, 3.964, 3.645], [11.294, 9.561, 5.904], [4.751, 2.218, 8.143], [4.796, 6.64, 5.867], [1.873, 10.705, 0.44], [4.129, 12.999, 13.523], [4.67, 2.099, 0.605], [8.992, 6.743, 5.478], [9.357, 6.655, 1.409], [2.906, 8.532, 11.872], [13.562, 9.067, 12.75], [7.867, 2.75, 5.992], [7.445, 3.706, 10.345], [3.139, 9.468, 4.125], [2.731, 3.48, 4.838], [0.099, 8.463, 9.106], [7.805, 13.578, 0.151], [11.952, 13.797, 2.65], [11.316, 3.754, 11.257], [10.208, 0.026, 11.646], [12.999, 6.844, 1.286], [2.132, 12.992, 3.778], [4.335, 5.214, 13.229], [5.5, 14.197, 5.173], [7.011, 8.434, 10.069], [6.522, 9.963, 13.726], [1.488, 11.741, 10.858], [7.858, 0.154, 8.475], [12.108, 1.824, 0.24], [0.948, 3.633, 0.245], [6.474, 1.029, 11.533]]}}, "run_times": ["melt and quench on a learned NEP in LAMMPS, and an anneal on PET-MAD-S 1.6, 6 runs (100 atoms): 713 to 1,383 s each on 4 vCPUs (AMD EPYC, Intel Xeon).", "r²SCAN+rVV10 relaxation in VASP, 6 runs (100 atoms): 389 to 2,825 s each on 16 vCPUs (AMD EPYC, Intel Xeon).", "r²SCAN response to a field in VASP, 4 runs (100 atoms): 1,396 to 2,297 s each on 16 vCPUs (AMD EPYC).", "r²SCAN+rVV10 force constants in VASP, 4 runs (100 atoms): 418 to 488 s each on 16 vCPUs (AMD EPYC, Intel Xeon).", "r²SCAN+rVV10 elastic constants in VASP, 6 runs (100 atoms): 781 to 1,011 s each on 16 vCPUs (AMD EPYC, Intel Xeon).", "HSE06 levels in VASP, 4 runs (100 atoms): 139 to 210 s each on 16 vCPUs (AMD EPYC, Intel Xeon).", "r²SCAN optical spectrum in VASP, 4 runs (100 atoms): 366 to 671 s each on 16 vCPUs (AMD EPYC, Intel Xeon)."]}